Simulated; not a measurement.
{"formula": "ScNiAl2", "space_group": "Cmcm", "property": "phonon-limited electrical resistivity", "method": {"name": "Harmonic phonons and their coupling to the electrons by linear response in r²SCAN, without spin–orbit coupling, and then the Boltzmann equation, whose result our own script scales to the converged plasma energy", "program": "dft", "known_error": "In our tests it gave 0.35 to 1.6 times the measured resistivities of 37 compounds, and typically 0.85 times."}, "notes": ["The mesh of phonons stands for a supercell 12 Å wide. The electrons' smearing of 0.4 eV, with which the phonons were calculated, can hide a weak charge-density wave. For the sums over the Fermi surface, the phonons and their coupling were interpolated onto a much denser mesh.", "The resistivity that is given without an axis is the inverse of the conductivity's mean over directions, the mean free path is a mean too, and the plasma energy a root mean square.", "In our tests on 20 superconductors, λ in r²SCAN was typically 1.5 times the value inferred from experiment."], "caution": "Some of these results are doubtful; see the notes after them.", "values": {"resistivity_300K_microohm_cm": 17, "resistivity_by_axis_300K_microohm_cm": {"a": 12, "b": 21, "c": 24}, "resistivity_rise_300K_percent_per_K": 0.39, "resistivity_77K_microohm_cm": 1.8, "resistivity_of_8nm_wire_along_best_of_three_axes_300K_microohm_cm": 21, "current_weighted_mean_free_path_300K_nm": 10, "drude_lifetime_300K_fs": 17, "electronic_thermal_conductivity_by_wiedemann_franz_300K_W_per_m_K": 43, "plasma_energy_eV": 4.1, "plasma_energy_by_axis_eV": {"a": 4.9, "b": 4.0, "c": 3.1}, "root_mean_square_fermi_speed_1e6_m_per_s": 0.5, "states_of_both_spins_at_fermi_level_per_eV_per_atom": 0.4, "electron_phonon_coupling_lambda": 0.25, "transport_electron_phonon_coupling": 0.26, "phonon_energy_below_which_half_of_the_transport_coupling_lies_meV": 23, "phonon_energy_below_which_half_of_the_resistivity_at_77K_lies_meV": 20}, "structure": {"cell": {"a": 3.99, "b": 9.498, "c": 6.656}, "sites": [["Sc", "4c", 0, 0.0662, 0.25], ["Ni", "4c", 0, 0.7897, 0.25], ["Al", "8f", 0, 0.3518, 0.0513]], "relaxed_in": "r²SCAN", "starting_structure": "a calculated one from the Materials Project"}, "ground_state": {"method": "r²SCAN", "program": "dft", "energy_above_hull_meV_per_atom": 0, "magnetic_order": "none"}, "notes_on_the_results": {"notes": ["In μΩ cm, the resistivity is 1207 times the transport coupling, λ_tr, over the square of the plasma energy in eV, times 0.92 for how fully 300 K excites the phonons, and times 0.98 for the rest: the current favours the states that scatter least, and the bands change within kT of the Fermi level. The rise with temperature and the value at 77 K are by Ziman's formula, which at 77 K lay 10 to 80% above the full Boltzmann equation in our tests.", "The wire is a square one along a, the best of three directions at right angles, whose walls scatter every electron diffusely. Wires in other directions may differ: in our two tests on cubic metals, they gave up to 7% more in NiAl, and about twice as much in ReO₃.", "The mean free path isn't scaled to the converged plasma energy, and its convergence with the mesh for the Fermi surface wasn't checked. With an eighth of the points on the mesh for the Fermi surface, the resistivity comes out within 1%, and the wire's differs by under 1%. The full mesh's density of states is within 3% of the converged one. The phonons' own mesh wasn't refined. At q = (0, 0, 0.5), q = (0, 1, 0.5) and q = (0.5, 0.5, 0) in the reciprocal axes of the cell that is given, where a distortion would double the primitive cell, the phonons are merely interpolated, so an instability there could be missed."]}, "run_times": {"this_property": ["r²SCAN single point, 2 runs (8 atoms): 4 s (72 k-points) and 20 s (800 k-points) on 4 vCPUs (Intel Xeon 6975P-C).", "r²SCAN relaxation (8 atoms, 288 k-points, 6 steps): 13 s on 4 vCPUs (AMD EPYC 9R45).", "r²SCAN DFPT electron–phonon coupling with its ground state, Boltzmann resistivity and Eliashberg equations (8 atoms, 324 k-points, 12-point q-mesh, 6,144-point fine k- and q-mesh): 60 min on 60 vCPUs (Intel Xeon).", "Together these used 60 vCPU-hours."]}}